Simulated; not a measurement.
{"material": "amorphous Ge₃₁Sb₃₀Se₂₅Te₁₄", "family": "infrared chalcogenide glasses", "design": {"base": "Ge", "second": "Se", "second_percent": 25, "third": "Te", "third_percent": 14, "fourth": "Sb", "fourth_percent": 30}, "nominal_atomic_percent": {"Ge": 31.0, "Sb": 30.0, "Se": 25.0, "Te": 14.0}, "method": "One cell of this glass, which learned potentials quenched from the melt and DFT then relaxed. One cell's values scatter about the glass's. The melts were cooled under a load, which was chosen to bring six trial glasses near their measured densities. So fast a quench leaves more disorder than a real glass has, and the composition may really crystallise or unmix. The cells were relaxed in r²SCAN+rVV10 at one k-point, without spin, first by VASP and then more tightly by our DFT code, which moved this cell's atoms by up to 1.01 Å. The density, the neighbours, the spectrum and HSE06's levels are our DFT code's, of the cells as it left them. The moduli, the formation energy and any dielectric constant are VASP's, of the cells as VASP had left them. A cell counts as relaxed if no force is over 0.15 eV/Å. A learned potential proposes how the ions follow a strain or a field, and directions in which it slides are pinned. That can leave one cell's modulus a fifth too high. The moduli are Voigt's averages, an upper bound. Neighbours are counted within 0.4 Å of the sum of their covalent radii but not across four-membered rings, and their means are over the atoms. The mean bond length averages each kind of bond's median. The formation energy is from the elements' crystals and molecules, whose runs had their own cutoff and k-meshes, with no correction. The electrons' responses are plain r²SCAN's. The spectrum is our DFT code's, of independent electrons on a 2×2×2 mesh, with the empty bands raised by HSE06's shift. Tauc's line is fitted where α is 100,000 to 400,000 per cm. The index is at 1550 nm, from that spectrum alone. The index leaves out the defects' absorption, below the Tauc gap or under 0.25 eV in r²SCAN. A nearly gapless cell's index can be a fifth from the others'. In plain r²SCAN this cell's gap is 0.36 eV at Γ, but 0.06 eV on the spectrum's mesh, so a gap at Γ overstates its band gap.", "check_against_measurements": {"summary": "Against measurements on chalcogenide films and glasses, this method's mean error, and its root-mean-square error in a change, were: density 3% low and 4% (32 cases, and 1 with no value); Young's modulus 14% low and 20% (32 cases); index 7% high and 11% (18 cases); dielectric constant κ 4% high and 24% (8 cases, and 2 with no value); Tauc gap 22% low and 29% (27 cases). Over amorphous materials of all sorts, they were 1% high and 2% for 50 bond lengths, and 1% high and 13% for 53 coordination numbers. Between like materials the Tauc gap did no better than predicting no change. There were too few cases to judge dielectric constant κ. No formation energy or thermal conductivity was compared. The check didn't have our DFT code's relaxation, spectra and levels, so the errors with those are untested.", "properties": {"density": {"bar": "met", "least_change_taken_as_resolved": "10%"}, "Young's modulus": {"bar": "missed, with an error in a change of 20%, against a bar of 13% and 44% for predicting no change", "least_change_taken_as_resolved": "22%"}, "refractive index": {"bar": "missed, with an error in a change of 11%, against a bar of 3.5% and 22% for predicting no change", "least_change_taken_as_resolved": "13%"}, "mean bond length": {"bar": "missed, with an error in a change of 2.7% among films, against a bar of 2% and 22% for predicting no change", "least_change_taken_as_resolved": "4%"}, "mean coordination number": {"bar": "missed, with an error in a change of 13% (15% among films), against a bar of 10% and 69% for predicting no change", "least_change_taken_as_resolved": "17%"}}, "failed": {"Tauc gap, between like materials": "an error in a change of 29%, against a bar of 9% and 24% for predicting no change"}}, "atoms_in_the_cell": {"Ge": 31, "Sb": 30, "Se": 25, "Te": 14}, "density_g_per_cm3": 5.426, "youngs_modulus_gpa": null, "mean_coordination": 3.04, "mean_bond_length_angstrom": 2.653, "formation_energy_ev_per_atom": -0.002, "refractive_index": 4.804, "tauc_gap_ev": 0.291, "bulk_modulus_gpa": null, "shear_modulus_gpa": null, "hse06_gap_between_levels_at_gamma_ev": 0.494, "failures": ["It gave no response to a field. As VASP had left it, its Born charges missed their sum rule by over 0.1 e an atom, as a stalled run's can, and it is left out."], "structure_from_the_learned_potential": {"cubic_cell_side_angstrom": 14.289, "positions_angstrom": {"Ge": [[0.216, 8.403, 14.124], [1.936, 4.523, 8.3], [0.835, 11.336, 7.056], [2.02, 6.899, 0.495], [2.273, 1.171, 10.08], [3.995, 8.449, 5.745], [3.49, 3.716, 1.673], [1.043, 0.06, 4.987], [9.555, 2.213, 13.6], [7.873, 8.899, 4.729], [3.323, 0.365, 13.464], [11.581, 13.389, 4.894], [0.406, 7.315, 6.418], [12.449, 6.897, 7.522], [3.249, 13.303, 9.002], [7.637, 0.249, 4.937], [9.301, 3.838, 10.428], [10.247, 4.076, 0.732], [2.751, 5.552, 12.868], [6.699, 14.26, 0.32], [6.741, 5.513, 3.162], [11.865, 11.245, 9.162], [8.772, 8.625, 2.398], [7.331, 6.589, 5.314], [2.111, 11.241, 2.22], [0.131, 3.257, 0.431], [6.989, 1.995, 8.797], [4.423, 4.771, 3.671], [9.155, 1.152, 3.094], [3.081, 7.006, 3.941], [13.264, 4.229, 9.461]], "Sb": [[9.326, 14.271, 0.664], [4.917, 10.768, 9.815], [2.407, 1.226, 1.737], [9.817, 10.945, 1.655], [4.047, 2.709, 5.384], [4.504, 4.304, 9.072], [7.044, 12.666, 10.435], [10.028, 9.861, 5.971], [5.35, 6.649, 7.08], [5.853, 10.411, 5.721], [11.942, 7.439, 13.875], [6.954, 7.168, 1.007], [12.925, 13.606, 9.871], [7.439, 3.33, 12.368], [10.959, 7.374, 9.832], [4.728, 0.469, 3.448], [10.314, 0.02, 10.933], [5.588, 12.165, 1.539], [9.187, 10.848, 9.122], [11.785, 10.854, 3.804], [9.212, 4.974, 6.266], [1.049, 11.59, 12.53], [11.287, 10.126, 12.976], [0.488, 7.928, 3.796], [9.021, 9.214, 11.487], [5.032, 9.536, 12.461], [6.627, 9.032, 8.195], [11.582, 4.826, 11.486], [3.646, 6.685, 10.581], [5.816, 0.656, 12.181]], "Se": [[3.47, 12.191, 13.409], [4.572, 4.466, 13.972], [0.657, 4.412, 12.607], [12.447, 4.544, 1.388], [1.421, 10.237, 4.401], [13.451, 13.941, 6.412], [12.839, 10.256, 7.22], [1.397, 2.331, 4.389], [6.115, 1.878, 1.741], [11.538, 1.967, 12.279], [6.467, 13.944, 8.218], [3.732, 2.775, 11.033], [0.616, 2.442, 8.699], [12.313, 4.476, 7.297], [1.225, 11.986, 9.596], [9.548, 1.971, 8.942], [10.924, 7.333, 5.688], [1.34, 4.984, 1.902], [11.528, 1.1, 3.587], [1.668, 8.996, 12.256], [1.538, 5.219, 6.064], [1.245, 0.6, 12.193], [0.053, 10.593, 0.859], [0.596, 6.043, 9.615], [12.325, 12.899, 12.314]], "Te": [[7.368, 10.849, 13.381], [7.823, 12.142, 3.277], [3.865, 8.304, 1.724], [9.037, 5.96, 13.646], [7.102, 2.785, 6.168], [9.544, 13.467, 6.566], [0.367, 13.36, 2.661], [6.244, 7.127, 11.557], [8.394, 5.781, 8.889], [2.199, 8.846, 7.666], [3.17, 13.404, 6.219], [9.021, 3.92, 3.067], [12.941, 9.411, 10.722], [11.229, 7.565, 2.368]]}}, "structure_relaxed_by_dft": {"cubic_cell_side_angstrom": 14.355, "positions_angstrom": {"Ge": [[0.013, 8.428, 14.037], [1.951, 4.302, 8.424], [0.73, 11.518, 6.941], [1.752, 6.81, 0.324], [2.763, 0.981, 9.845], [3.986, 8.522, 5.596], [3.489, 3.714, 1.521], [1.039, 0.026, 4.913], [9.62, 2.325, 13.859], [7.918, 8.914, 4.835], [3.631, 0.314, 13.516], [11.695, 13.602, 4.989], [0.513, 7.118, 6.427], [12.922, 6.756, 8.005], [3.392, 13.145, 8.723], [7.751, 0.431, 5.192], [9.353, 3.924, 10.612], [10.267, 4.299, 0.782], [2.593, 5.407, 12.843], [6.952, 14.297, 0.427], [6.854, 5.466, 3.261], [11.787, 11.46, 9.249], [8.889, 8.804, 2.535], [7.359, 6.612, 5.422], [1.981, 11.049, 2.211], [14.329, 3.137, 0.455], [7.057, 1.998, 8.923], [4.486, 4.716, 3.554], [9.276, 1.322, 3.298], [3.188, 7.003, 3.771], [13.137, 3.785, 9.814]], "Sb": [[9.563, 0.101, 0.908], [4.765, 10.78, 9.872], [2.428, 1.216, 1.535], [9.847, 11.191, 1.79], [3.937, 2.648, 5.26], [4.523, 4.385, 9.139], [7.056, 12.612, 10.342], [10.126, 9.855, 6.029], [5.297, 6.801, 7.087], [5.851, 10.486, 5.574], [11.702, 7.705, 14.03], [7.052, 7.286, 1.278], [12.87, 13.835, 10.041], [7.472, 3.258, 12.516], [10.736, 7.508, 9.816], [4.727, 0.565, 3.248], [10.257, 0.319, 11.045], [5.731, 12.207, 1.567], [9.12, 10.803, 8.999], [11.912, 11.065, 3.861], [9.396, 5.216, 6.491], [1.068, 11.716, 12.45], [10.988, 10.331, 12.893], [0.531, 7.472, 3.756], [8.852, 9.156, 11.388], [4.861, 9.682, 12.625], [6.531, 9.232, 8.122], [11.479, 5.258, 11.562], [3.43, 6.662, 10.623], [6.137, 0.52, 12.312]], "Se": [[3.514, 12.265, 13.869], [4.556, 4.582, 13.939], [0.85, 3.812, 12.598], [12.504, 4.837, 1.156], [0.855, 9.969, 4.139], [13.581, 14.14, 6.469], [12.796, 10.504, 7.31], [1.398, 2.312, 4.255], [6.304, 1.944, 1.699], [11.57, 2.048, 12.485], [6.448, 14.031, 8.249], [4.038, 2.632, 10.974], [1.118, 2.059, 8.44], [12.348, 4.431, 7.541], [1.168, 12.204, 9.315], [9.752, 2.03, 9.068], [11.067, 7.394, 5.969], [1.292, 4.855, 1.804], [11.66, 1.311, 3.763], [1.47, 8.791, 12.179], [1.901, 5.148, 6.207], [1.728, 0.285, 11.94], [0.018, 10.714, 0.552], [0.457, 5.707, 9.729], [13.02, 13.044, 12.497]], "Te": [[7.223, 10.792, 13.72], [7.953, 12.371, 3.472], [3.576, 8.315, 1.478], [8.819, 6.078, 13.764], [7.114, 2.916, 6.335], [9.725, 13.692, 6.715], [0.257, 13.238, 2.718], [6.005, 7.261, 11.609], [8.247, 5.795, 9.057], [2.161, 8.964, 7.473], [3.239, 13.384, 5.991], [9.239, 4.08, 3.227], [12.773, 9.59, 10.812], [11.381, 7.819, 2.531]]}}, "structure_as_vasp_had_left_it": {"cubic_cell_side_angstrom": 14.412, "positions_angstrom": {"Ge": [[0.07, 8.51, 14.216], [1.805, 4.5, 8.562], [0.892, 11.468, 7.138], [1.875, 6.916, 0.387], [2.335, 1.125, 10.132], [4.073, 8.501, 5.677], [3.506, 3.726, 1.532], [1.123, 0.012, 5.117], [9.677, 2.3, 13.816], [8.033, 8.916, 4.836], [3.564, 0.294, 13.612], [11.797, 13.578, 4.892], [0.5, 7.225, 6.474], [12.661, 7.126, 7.691], [3.315, 13.378, 9.099], [7.84, 0.37, 5.108], [9.279, 3.826, 10.583], [10.323, 4.244, 0.754], [2.663, 5.545, 12.91], [6.951, 14.392, 0.343], [6.865, 5.467, 3.225], [11.873, 11.384, 9.194], [8.82, 8.776, 2.469], [7.41, 6.604, 5.404], [2.141, 11.132, 2.307], [0.034, 3.224, 0.36], [7.09, 1.921, 8.899], [4.483, 4.747, 3.562], [9.361, 1.255, 3.214], [3.223, 7.053, 3.837], [13.232, 4.414, 9.615]], "Sb": [[9.585, 0.056, 0.79], [4.947, 10.956, 9.823], [2.416, 1.201, 1.603], [9.787, 11.172, 1.747], [3.954, 2.68, 5.289], [4.415, 4.258, 9.207], [7.323, 12.641, 10.263], [10.274, 9.947, 5.934], [5.346, 6.684, 7.092], [5.965, 10.441, 5.7], [11.834, 7.651, 14.055], [7.029, 7.217, 1.14], [13.006, 13.763, 9.909], [7.452, 3.204, 12.548], [10.767, 7.496, 9.901], [4.727, 0.558, 3.279], [10.54, 0.043, 11.248], [5.742, 12.297, 1.471], [9.219, 10.632, 9.051], [11.939, 11.022, 3.704], [9.281, 5.001, 6.492], [1.085, 11.664, 12.696], [11.13, 10.308, 13.004], [0.582, 7.609, 3.793], [8.934, 9.174, 11.54], [4.936, 9.708, 12.48], [6.574, 9.106, 8.249], [11.481, 5.049, 11.594], [3.579, 6.673, 10.635], [6.066, 0.507, 12.278]], "Se": [[3.546, 12.226, 13.65], [4.589, 4.625, 14.008], [0.694, 4.239, 12.608], [12.551, 4.726, 1.254], [1.071, 10.081, 4.279], [13.594, 14.172, 6.495], [12.989, 10.421, 7.298], [1.416, 2.302, 4.429], [6.297, 1.924, 1.72], [11.67, 2.098, 12.454], [6.585, 13.997, 8.176], [3.855, 2.667, 11.159], [0.443, 2.517, 9.084], [12.36, 4.669, 7.414], [1.261, 12.083, 9.58], [9.663, 1.96, 9.123], [11.082, 7.429, 5.777], [1.334, 4.935, 1.797], [11.75, 1.225, 3.636], [1.562, 9.028, 12.349], [1.755, 5.171, 6.281], [1.493, 0.424, 12.301], [0.075, 10.775, 0.751], [0.499, 6.207, 9.702], [12.728, 13.159, 12.41]], "Te": [[7.242, 10.865, 13.682], [7.865, 12.348, 3.418], [3.722, 8.396, 1.575], [8.961, 6.059, 13.771], [7.157, 2.896, 6.29], [9.789, 13.635, 6.59], [0.465, 13.32, 2.867], [6.182, 7.277, 11.574], [8.276, 5.794, 9.059], [2.266, 8.953, 7.576], [3.31, 13.541, 6.325], [9.229, 4.028, 3.176], [12.842, 9.561, 10.848], [11.348, 7.804, 2.449]]}}, "notes_on_the_results": {"why_null": "Values of youngs_modulus_gpa, bulk_modulus_gpa and shear_modulus_gpa that aren't known to be sound are left out."}, "run_times": ["melt and quench on a learned NEP in LAMMPS, and an anneal on PET-MAD-S 1.6, 6 runs (100 atoms): 834 to 1,157 s each on 4 vCPUs (AMD EPYC, Intel Xeon).", "r²SCAN+rVV10 relaxation in our DFT code, 6 runs (100 atoms): 92 to 287 s each on 8 vCPUs (AMD EPYC, Intel Xeon).", "r²SCAN optical spectrum and HSE06 levels in our DFT code, 6 runs (100 atoms): 121 to 319 s each on 16 vCPUs (AMD EPYC, Intel Xeon)."]}